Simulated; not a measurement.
{"formula": "UOs4P12", "space_group": "Im-3", "property": "orbital make-up of the electronic states", "method": {"name": "r²SCAN, with Löwdin's projections of the states", "program": "our DFT code", "known_error": "In our tests on 61 crystals, our DFT code and VASP agreed within 0.05 eV on a centre and 1 point on a share nine times in ten, but another choice of orbitals often changes a share by 10 to 60% of itself, and typically moves a centre by 0.1 eV, or by 0.3 for an early metal's d and 0.7 for a metal's p."}, "notes": ["Our DFT code projects the states on free atoms' orbitals, made orthogonal by Löwdin's method, and our own script averages over energy, so counts and shares are approximate.", "A shell's centre is the mean energy of the middle 80% of its filled states, over all its element's atoms, and its marks are the means around their 10% and 90% points. Its count includes its share of the bonds, so a formally empty shell has one too.", "Energies are from the Fermi level, and states are counted down to −12 eV, or −17 for U 6d and P 3p. A shell may have gaps between its marks, so its centre is a mean and needn't be a level. Weight in a distant band can pull a mark far out, and the centre too.", "In reality the 5f states of U are much changed by spin–orbit coupling and by correlation, which are left out, so their figures are only a rough guide.", "Densities of states are of both spins, and are converged to about 5%, except beside narrow peaks and in dips. Those at the Fermi level are averaged over about 0.1 eV, so beside a steep edge they take in its tail.", "The rest of the states lies in shells that aren't named, such as most elements' outer s, or in no orbital, as between the atoms. Most metals' empty p shells aren't projected on, so their neighbours' counts and shares take in part of that weight.", "The d shell of U is wide enough to take in part of the neighbours' states, so its weight in the filled states and at the Fermi level can be too high.", "These states are calculated without spin–orbit coupling, which would split Os 5d.", "The remaining notes are on the crystal's structure and ground state.", "A partly filled 5f shell has several states in r²SCAN, and a calculation can end in one that is up to 0.1 eV per atom above the lowest, with another gap and another ranking of the magnetic orders. In our tests, r²SCAN's volumes for metals with moments on uranium ran from 4% too small to 7% too large.", "DFT can miss strong correlation in the 5f bands of uranium, so the real states at the Fermi level may be quite different.", "r²SCAN can give a metal moments that are too large, or that the real one lacks, and can choose the wrong order."], "caution": "Some of these results are doubtful; see the notes after them.", "structure": {"cell": {"a": 8.083}, "sites": [["U", "2a", 0, 0, 0], ["Os", "8c", 0.25, 0.25, 0.25], ["P", "24g", 0, 0.143, 0.3544]], "relaxed_in": "r²SCAN", "starting_structure": "a calculated one from the Alexandria database"}, "values": {"filled_shells": {"U 6d": {"electrons_per_atom": 2.5, "centre_eV": null, "lower_mark_eV": null, "upper_mark_eV": -1.3}, "U 5f": {"electrons_per_atom": 3.1, "centre_eV": -0.94, "lower_mark_eV": -3.0, "upper_mark_eV": -0.6}, "Os 5d": {"electrons_per_atom": 7.1, "centre_eV": -3.0, "lower_mark_eV": -6.6, "upper_mark_eV": -1.1}, "P 3p": {"electrons_per_atom": 3.4, "centre_eV": -4.35, "lower_mark_eV": -9.0, "upper_mark_eV": -1.3}}, "states_at_the_fermi_level_per_eV_per_atom": 0.04, "mean_states_per_eV_per_atom_in_ranges_from_the_fermi_level": {"−1.5 to 0 eV": 0.62, "−0.3 to 0 eV": 0.016, "0 to 0.3 eV": 0.2, "0 to 1.5 eV": 0.39}, "shares_at_the_fermi_level_percent": {"U 5f": 71, "P 3p": 14, "Os 5d": 10, "U 6d": 1, "the rest": 4}, "states_at_the_fermi_level_per_eV_per_atom_of_its_element": {"U 6d": 0.006, "U 5f": 0.48, "Os 5d": 0.017, "P 3p": 0.008}}, "ground_state": {"method": "r²SCAN", "program": "our DFT code", "energy_above_hull_meV_per_atom": 0, "magnetic_order": "ferromagnetic", "kind_of_order_is_decided_in_this_method": false}, "notes_on_the_results": {"notes": ["Part of U 6d lies far down, among the s bands, which pull its lower mark down to −12.0 eV, and can pull its centre too, which comes out at −5.03 eV, so neither is given as a value.", "Averaged over about 0.1 eV, the curve that gives the ranges' means has 0.090 at its own Fermi level, so the figures at the Fermi level depend much on how the states are smeared and sampled.", "Within 1.5 eV of the Fermi level the density of states, per eV and atom and averaged over about 0.1 eV, is highest (1.22) at −1.00 eV. Within 1.5 eV of the Fermi level it is lowest (0.014) at −0.15 eV.", "The remaining notes are on the crystal's structure and ground state.", "The ground state's moments on uranium are the spins alone, without the orbital moments that spin–orbit coupling brings. The real moments on uranium, and their order, may be quite different, and in many such metals they vanish.", "The ground state's bands, in r²SCAN, touch or overlap only slightly, and that functional can close a real gap.", "Spin–orbit coupling takes the ground state's density of states at the Fermi level from 0.04 to 0.00 per eV per atom."]}, "run_times": {"this_property": ["Our DFT code, r²SCAN single point with density of states, with its SCF unconverged (34 atoms, 108 k-points, 600-point k-mesh for the density of states, spin-polarised): 8.0 min on 16 vCPUs (Intel Xeon).", "Our DFT code, r²SCAN single point with density of states (34 atoms, 108 k-points, 600-point k-mesh for the density of states, spin-polarised): 7.2 min on 32 vCPUs (AMD EPYC).", "Together these used 6.0 vCPU-hours."]}}